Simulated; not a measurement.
{"series": "Wet etching by H₂O₂, as an oxidant, with 3 further water molecules: GeH₂(OH) bound to a chalcogen", "what_changes": "the group that leaves", "about": "These values are gathered from the members' own records, and the series may have further members that aren't given here. A pair of members is compared in the methods that have both. The methods disagree on it if two put it in opposite orders, each by more than any stated margin, and it's otherwise too close to tell if one is within that margin. Signs are counted likewise. A percentage is null where the mean size is within the margin. Agreement between methods doesn't show that they're right.", "quantities": [{"quantity": "the free-energy barrier at 25 °C, in kJ/mol, as the largest rise from the separate reactants, their complex or an intermediate", "methods_and_checks": ["Each cluster is a free molecule, whose name gives the bond that breaks after a dash, or as atoms 1 and 2 of its SMILES, and one step's rate isn't a film's etch rate. The functionals' values are def2-TZVPD single points by PySCF 2.15.1, in SMD water unless another continuum is named, on B3LYP-D4's structures, which a learned potential proposed, and with B3LYP-D4's vibrations. Any CCSD(T) is Psi4 1.11's DLPNO, with MP2's correction to the basis limit and ωB97M-V's solvation. The separate reactants are the cluster alone, and the etchant with its waters, each at 1 mol/L but for water, which is pure. Every method's barrier is along the path whose top is the lowest found by ωB97M-V, though it may start from a minimum beside that path, and every method's highest free energy is on that same path, which needn't be the lowest by the other methods. These calculations missed their check against measurements. ωB97M-V's barriers are 13 kJ/mol (17%) off on average for molecules in water, and order 49 of 53 clearly different pairs rightly, but its differences are about as far off as the measured ones are large. Against films' etch rates it's 27 kJ/mol (30%) off for Si, Ge and their compounds, and 44 (54%) too low for metals' oxides. It orders only 24 of 35 clear pairs of films rightly, and wrongly makes nitride faster than silica in dilute HF, and Ge slower than Si in H₂O₂.", "In our oxidations by peroxides, ωB97M-V is on average 14 kJ/mol (about 12% of the barrier) above CCSD(T) at 100 highest saddles whose O–O is over 1.7 Å, by up to 49, but on average level with it at 292 shorter ones. So a barrier with a long O–O is probably too high, and its choice between two mechanisms with unlike O–O lengths is unreliable.", "The products' complex is the lowest oxidised form that was found, which may lie further steps beyond the last saddle."], "members": [{"member": "GeH₂(OH)–SGeH₃", "note": "Oxidation in several steps. Its record lists a doubt.", "ωB97M-V": 156.7, "PBE0-D3(BJ)": 129.9, "r²SCAN-D4": 85.2, "LC-ωPBE-D3(BJ)": 183.7, "ωB97M-V in C-PCM": 154.4}, {"member": "GeH₂(OH)–SeGeH₃", "note": "Oxidation in several steps. Its record lists a doubt.", "ωB97M-V": 143.0, "PBE0-D3(BJ)": 114.1, "r²SCAN-D4": 71.6, "LC-ωPBE-D3(BJ)": 168.0, "ωB97M-V in C-PCM": 142.2}, {"member": "GeH₂(OH)–TeGeH₃", "note": "Oxidation in several steps. Its record lists a doubt.", "ωB97M-V": 121.7, "PBE0-D3(BJ)": 92.8, "r²SCAN-D4": 55.4, "LC-ωPBE-D3(BJ)": 142.5, "ωB97M-V in C-PCM": 125.3}], "agreement": {"margin": 4.0, "all methods": {"on_each_member's_sign": {"agree": 3, "disagree": 0}, "on_each_pair's_order": {"agree": 3, "disagree": 0}}, "PBE0-D3(BJ) against ωB97M-V": {"on_each_member's_sign": {"agree": 3, "disagree": 0}, "on_each_pair's_order": {"agree": 3, "disagree": 0}, "mean_difference": -28.2, "mean_absolute_difference_as_percent_of_the_mean_size": 20.1, "mean_absolute_difference_in_changes_between_members_as_percent_of_their_mean_size": 6.0}, "r²SCAN-D4 against ωB97M-V": {"on_each_member's_sign": {"agree": 3, "disagree": 0}, "on_each_pair's_order": {"agree": 3, "disagree": 0}, "mean_difference": -69.7, "mean_absolute_difference_as_percent_of_the_mean_size": 49.6, "mean_absolute_difference_in_changes_between_members_as_percent_of_their_mean_size": 14.9}, "LC-ωPBE-D3(BJ) against ωB97M-V": {"on_each_member's_sign": {"agree": 3, "disagree": 0}, "on_each_pair's_order": {"agree": 3, "disagree": 0}, "mean_difference": 24.3, "mean_absolute_difference_as_percent_of_the_mean_size": 17.3, "mean_absolute_difference_in_changes_between_members_as_percent_of_their_mean_size": 17.7}, "ωB97M-V in C-PCM against ωB97M-V": {"on_each_member's_sign": {"agree": 3, "disagree": 0}, "on_each_pair's_order": {"agree": 3, "disagree": 0}, "mean_difference": 0.167, "mean_absolute_difference_as_percent_of_the_mean_size": 1.6, "mean_absolute_difference_in_changes_between_members_as_percent_of_their_mean_size": 16.9}}}, {"quantity": "the path's highest free energy above the separate reactants at 25 °C, in kJ/mol", "methods_and_checks": ["Each cluster is a free molecule, whose name gives the bond that breaks after a dash, or as atoms 1 and 2 of its SMILES, and one step's rate isn't a film's etch rate. The functionals' values are def2-TZVPD single points by PySCF 2.15.1, in SMD water unless another continuum is named, on B3LYP-D4's structures, which a learned potential proposed, and with B3LYP-D4's vibrations. Any CCSD(T) is Psi4 1.11's DLPNO, with MP2's correction to the basis limit and ωB97M-V's solvation. The separate reactants are the cluster alone, and the etchant with its waters, each at 1 mol/L but for water, which is pure. Every method's barrier is along the path whose top is the lowest found by ωB97M-V, though it may start from a minimum beside that path, and every method's highest free energy is on that same path, which needn't be the lowest by the other methods. These calculations missed their check against measurements. ωB97M-V's barriers are 13 kJ/mol (17%) off on average for molecules in water, and order 49 of 53 clearly different pairs rightly, but its differences are about as far off as the measured ones are large. Against films' etch rates it's 27 kJ/mol (30%) off for Si, Ge and their compounds, and 44 (54%) too low for metals' oxides. It orders only 24 of 35 clear pairs of films rightly, and wrongly makes nitride faster than silica in dilute HF, and Ge slower than Si in H₂O₂.", "In our oxidations by peroxides, ωB97M-V is on average 14 kJ/mol (about 12% of the barrier) above CCSD(T) at 100 highest saddles whose O–O is over 1.7 Å, by up to 49, but on average level with it at 292 shorter ones. So a barrier with a long O–O is probably too high, and its choice between two mechanisms with unlike O–O lengths is unreliable.", "The products' complex is the lowest oxidised form that was found, which may lie further steps beyond the last saddle."], "members": [{"member": "GeH₂(OH)–SGeH₃", "ωB97M-V": 156.7, "PBE0-D3(BJ)": 129.9, "r²SCAN-D4": 85.2, "LC-ωPBE-D3(BJ)": 183.7, "ωB97M-V in C-PCM": 154.4}, {"member": "GeH₂(OH)–SeGeH₃", "ωB97M-V": 143.0, "PBE0-D3(BJ)": 114.1, "r²SCAN-D4": 71.6, "LC-ωPBE-D3(BJ)": 168.0, "ωB97M-V in C-PCM": 142.2}, {"member": "GeH₂(OH)–TeGeH₃", "ωB97M-V": 121.7, "PBE0-D3(BJ)": 92.8, "r²SCAN-D4": 55.4, "LC-ωPBE-D3(BJ)": 142.5, "ωB97M-V in C-PCM": 125.3}], "agreement": {"margin": 4.0, "all methods": {"on_each_member's_sign": {"agree": 3, "disagree": 0}, "on_each_pair's_order": {"agree": 3, "disagree": 0}}, "PBE0-D3(BJ) against ωB97M-V": {"on_each_member's_sign": {"agree": 3, "disagree": 0}, "on_each_pair's_order": {"agree": 3, "disagree": 0}, "mean_difference": -28.2, "mean_absolute_difference_as_percent_of_the_mean_size": 20.1, "mean_absolute_difference_in_changes_between_members_as_percent_of_their_mean_size": 6.0}, "r²SCAN-D4 against ωB97M-V": {"on_each_member's_sign": {"agree": 3, "disagree": 0}, "on_each_pair's_order": {"agree": 3, "disagree": 0}, "mean_difference": -69.7, "mean_absolute_difference_as_percent_of_the_mean_size": 49.6, "mean_absolute_difference_in_changes_between_members_as_percent_of_their_mean_size": 14.9}, "LC-ωPBE-D3(BJ) against ωB97M-V": {"on_each_member's_sign": {"agree": 3, "disagree": 0}, "on_each_pair's_order": {"agree": 3, "disagree": 0}, "mean_difference": 24.3, "mean_absolute_difference_as_percent_of_the_mean_size": 17.3, "mean_absolute_difference_in_changes_between_members_as_percent_of_their_mean_size": 17.7}, "ωB97M-V in C-PCM against ωB97M-V": {"on_each_member's_sign": {"agree": 3, "disagree": 0}, "on_each_pair's_order": {"agree": 3, "disagree": 0}, "mean_difference": 0.167, "mean_absolute_difference_as_percent_of_the_mean_size": 1.6, "mean_absolute_difference_in_changes_between_members_as_percent_of_their_mean_size": 16.9}}}, {"quantity": "the free energy of the whole reaction with the neutral reagent, between separate molecules with no explicit water at 25 °C, in kJ/mol", "methods_and_checks": ["Each cluster is a free molecule, whose name gives the bond that breaks after a dash, or as atoms 1 and 2 of its SMILES, and one step's rate isn't a film's etch rate. The functionals' values are def2-TZVPD single points by PySCF 2.15.1, in SMD water unless another continuum is named, on B3LYP-D4's structures, which a learned potential proposed, and with B3LYP-D4's vibrations. Any CCSD(T) is Psi4 1.11's DLPNO, with MP2's correction to the basis limit and ωB97M-V's solvation. The separate reactants are the cluster alone, and the etchant with its waters, each at 1 mol/L but for water, which is pure.", "Against eight measured equilibria, ωB97M-V's net reactions are 28 kJ/mol (109%) too favourable for the four in which HF replaces a borate's OH, and 6 (47%) off on average for the rest."], "members": [{"member": "GeH₂(OH)–SGeH₃", "ωB97M-V": -175.1, "PBE0-D3(BJ)": -164.3, "r²SCAN-D4": -169.5, "LC-ωPBE-D3(BJ)": -171.4, "CCSD(T)": -179.4, "ωB97M-V in C-PCM": -171.5}, {"member": "GeH₂(OH)–SeGeH₃", "ωB97M-V": -188.1, "PBE0-D3(BJ)": -175.4, "r²SCAN-D4": -182.5, "LC-ωPBE-D3(BJ)": -184.2, "CCSD(T)": -194.6, "ωB97M-V in C-PCM": -180.1}, {"member": "GeH₂(OH)–TeGeH₃", "ωB97M-V": -234.6, "PBE0-D3(BJ)": -218.4, "r²SCAN-D4": -228.6, "LC-ωPBE-D3(BJ)": -231.7, "CCSD(T)": -244.1, "ωB97M-V in C-PCM": -223.9}], "agreement": {"margin": 4.0, "all methods": {"on_each_member's_sign": {"agree": 3, "disagree": 0}, "on_each_pair's_order": {"agree": 3, "disagree": 0}}, "PBE0-D3(BJ) against ωB97M-V": {"on_each_member's_sign": {"agree": 3, "disagree": 0}, "on_each_pair's_order": {"agree": 3, "disagree": 0}, "mean_difference": 13.2, "mean_absolute_difference_as_percent_of_the_mean_size": 6.6, "mean_absolute_difference_in_changes_between_members_as_percent_of_their_mean_size": 9.1}, "r²SCAN-D4 against ωB97M-V": {"on_each_member's_sign": {"agree": 3, "disagree": 0}, "on_each_pair's_order": {"agree": 3, "disagree": 0}, "mean_difference": 5.73, "mean_absolute_difference_as_percent_of_the_mean_size": 2.9, "mean_absolute_difference_in_changes_between_members_as_percent_of_their_mean_size": 0.7}, "LC-ωPBE-D3(BJ) against ωB97M-V": {"on_each_member's_sign": {"agree": 3, "disagree": 0}, "on_each_pair's_order": {"agree": 3, "disagree": 0}, "mean_difference": 3.5, "mean_absolute_difference_as_percent_of_the_mean_size": 1.8, "mean_absolute_difference_in_changes_between_members_as_percent_of_their_mean_size": 1.7}, "CCSD(T) against ωB97M-V": {"on_each_member's_sign": {"agree": 3, "disagree": 0}, "on_each_pair's_order": {"agree": 3, "disagree": 0}, "mean_difference": -6.77, "mean_absolute_difference_as_percent_of_the_mean_size": 3.4, "mean_absolute_difference_in_changes_between_members_as_percent_of_their_mean_size": 8.7}, "ωB97M-V in C-PCM against ωB97M-V": {"on_each_member's_sign": {"agree": 3, "disagree": 0}, "on_each_pair's_order": {"agree": 3, "disagree": 0}, "mean_difference": 7.43, "mean_absolute_difference_as_percent_of_the_mean_size": 3.7, "mean_absolute_difference_in_changes_between_members_as_percent_of_their_mean_size": 11.9}}}]}